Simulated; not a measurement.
{"formula": "Li4NiNbO6", "space_group": "C2", "property": "refractive index and optical absorption", "method": {"name": "r²SCAN+U by independent particles, moved to HSE06's gap, without excitons, local fields, phonons or spin–orbit coupling", "program": "dft", "known_error": "We have no test on magnets, and in our tests on 54 other crystals with direct gaps over 1.2 eV, it missed the refractive index measured below the gap by 3% on average."}, "notes": ["The onsets share the error of HSE06's gap. In our tests on 44 magnetic insulators of 3d metals, HSE06 missed the measured gap, mostly an edge of absorption, by 0.7 eV on average, and was usually too wide.", "The remaining notes are on the crystal's structure and ground state.", "In our tests on oxides, the gap in r²SCAN with a U missed measured ones by 0.5 eV on average, and was about as often too wide as too narrow.", "r²SCAN+U can choose the wrong magnetic order, or give one to a crystal that really has none."], "caution": "Some of these results are doubtful; see the notes after them.", "values": {"refractive_index_at_long_wavelengths": 2.15, "electronic_permittivity": 4.62, "refractive_index_at_589_nm": 2.28, "refractive_index_at_589_nm_by_polarisation": {"at 37° from c": 2.15, "along b": 2.23, "at 19° from a": 2.46}, "birefringence_at_long_wavelengths": 0.256, "birefringence_at_589_nm": 0.316, "abbe_number": null, "onset_of_direct_absorption_at_1_per_μm_eV": 2.47, "onset_above_band_gap_eV": 0.24, "onset_of_direct_absorption_at_10_per_μm_eV": 3.25, "direct_absorption_at_589_nm_per_μm": 0, "efficiency_of_an_ideal_solar_cell_0.5_μm_thick_by_direct_absorption_percent": 6.4}, "structure": {"cell": {"a": 5.013, "b": 8.864, "c": 5.055, "beta": 107.94}, "sites": [["Li", "2a", 0, 0, 0], ["Li", "2a", 0, 0.3189, 0], ["Li", "2a", 0, 0.6837, 0], ["Li", "2b", 0, 0.1696, 0.5], ["Ni", "2b", 0, 0.8346, 0.5], ["Nb", "2b", 0, 0.5077, 0.5], ["O", "4c", 0.2399, 0.841, 0.2789], ["O", "4c", 0.2319, 0.6627, 0.7393], ["O", "4c", 0.2431, 0.4876, 0.2627]], "relaxed_in": "r²SCAN+U (U = 2.4 eV on Ni)", "starting_structure": "a calculated one from the Open Quantum Materials Database"}, "ground_state": {"method": "r²SCAN+U", "program": "dft", "energy_above_hull_meV_per_atom": 39, "magnetic_order": "antiferromagnetic", "kind_of_order_is_decided_in_this_method": false}, "notes_on_the_results": {"notes": ["Every transition is moved up by 1.42 eV, which makes the least direct gap 2.47 eV, as in HSE06. The band gap in HSE06 is 2.22 eV, and without phonons nothing is absorbed between the two.", "The transition across r²SCAN+U's least direct gap is forbidden or nearly so: its Kane energy 2|p|²/m is under 0.01 eV. No transition at that point up to 3.0 eV higher has a mean Kane energy of 1 eV.", "The polarisations' onsets lie close together: their spread, from where one reaches 1 per μm to where all do, is 0.03 eV.", "Up to 9 eV, the mean ε₂, smoothed by 0.1 eV, has peaks of 0.83 at 2.6 eV, 4.0 at 3.5 eV, 3.5 at 5.6 eV and 5.3 at 6.5 eV.", "The mean index rises by 0.2101 from 656 to 486 nm, for an Abbe number of 6.1, which doesn't count, since the crystal absorbs at or near those wavelengths.", "Sunlight (AM1.5G) offers 10.2 mA/cm² above the band gap of 2.22 eV, of which a film 500 nm thick on a mirror, with no reflection at its front, absorbs 3.7 by direct transitions. With only the radiative loss of a perfect absorber with that gap, a film's efficiency would be 6.4%. That is as uncertain as the absorption near the edge.", "The shift exceeds the gap that it corrects, so the strength of the absorption near the edge is uncertain. Where that absorption is strong, the index is uncertain too, even at long wavelengths. In a magnet one shift for all transitions is crude, and those within an ion's own shell, which colour many such crystals, are missing.", "The remaining notes are on the crystal's structure and ground state.", "The magnetic order is undecided, since the lowest states are too close to rank with confidence.", "The gap depends on the order: in r²SCAN+U and on the same k-points, another state, with a net moment of 1.0 μB per formula unit, has a gap that is 0.18 eV narrower."]}, "run_times": {"this_property": ["HSE06 single point with band energies (24 atoms, 32 k-points, bands at 1 k-point, spin-polarised): 64 s on 16 vCPUs (Intel Xeon).", "r²SCAN+U single point with independent-particle optics (24 atoms, 256 k-points, 154 bands, k·p interpolation between the k-points, spin-polarised): 2.6 min on 16 vCPUs (Intel Xeon).", "r²SCAN+U single point with independent-particle optics (24 atoms, 256 k-points, 1 k-point for the optics, 49 empty bands, spin-polarised): 90 s on 16 vCPUs (Intel Xeon).", "Together these used 83 vCPU-minutes."]}}